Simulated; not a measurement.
{"formula": "RbCuMoCl6", "space_group": "C2", "property": "band gap", "method": {"name": "HSE06, without phonons or spin–orbit coupling", "program": "dft", "known_error": "In our tests on 44 magnetic insulators of 3d metals, HSE06 missed the measured gap, mostly an edge of absorption, by 0.7 eV on average, and was usually too wide."}, "notes": ["Whether the gap is direct is judged in the zone of the magnetic cell, which is twice as large as the crystal's primitive cell and folds its bands.", "An atomic sphere holds only a third to three quarters of a 4d or 5d ion's spin.", "The remaining notes are on the crystal's structure and ground state.", "r²SCAN binds monovalent Cu in halides too weakly against divalent Cu and the metal, by 0.3 to 0.5 eV for each Cu atom in our tests against measurement. So it makes the real CuCl, CuBr and CuI unstable, and halides with less Cu too stable.", "r²SCAN+U+rVV10 can choose the wrong magnetic order, or give one to a crystal that really has none."], "caution": "The crystal's structure or ground state is in some doubt; see the notes after the results.", "structure": {"cell": {"a": 6.512, "b": 10.592, "c": 7.324, "beta": 93.1}, "sites": [["Rb", "2a", 0, 0, 0], ["Cu", "2b", 0, 0.311, 0.5], ["Mo", "2b", 0, 0.6484, 0.5], ["Cl", "4c", 0.1345, 0.4686, 0.6902], ["Cl", "4c", 0.1696, 0.7958, 0.714], ["Cl", "4c", 0.1815, 0.1583, 0.6683]], "relaxed_in": "r²SCAN+U+rVV10 (U = 2.7 eV on Mo)", "starting_structure": "a calculated one from the Alexandria database"}, "values": {"band_gap_eV": 1.64, "gap_type": "direct", "least_direct_gap_eV": 1.64, "sizes_of_the_largest_moments_within_atomic_spheres_μB": {"Mo": 2.05, "Cu": 0.66}}, "ground_state": {"method": "r²SCAN+U+rVV10", "program": "dft", "energy_above_hull_meV_per_atom": 40, "band_gap_eV": 0.85, "magnetic_order": "antiferromagnetic"}, "notes_on_the_results": {"notes": ["The remaining notes are on the crystal's structure and ground state.", "The crystal's relaxation began in space group P312 with 9 atoms in the primitive cell, and didn't keep that symmetry.", "The gap in r²SCAN+U+rVV10 may be too narrow, but a U on Mo or W can also open a gap in a crystal that is really a metal."]}, "run_times": {"this_property": ["HSE06 single point with band energies (18 atoms, 20 k-points, bands at 8 k-points, spin-polarised): 71 s on 16 vCPUs (Intel Xeon)."]}}